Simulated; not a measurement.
{"formula": "Ba2ScO3F", "space_group": "I4mm", "property": "infrared spectrum", "method": {"name": "r²SCAN, from the harmonic vibrations at Γ and the Born charges", "program": "dft", "known_error": "In our tests of r²SCAN on 200 measured infrared and Raman lines of 41 crystals, half of the frequencies were within 1.6% and nine in ten within 7%, soft ones worst, but no intensity was compared with a measurement."}, "notes": ["By symmetry, the optical modes are B1, seen in Raman spectra alone; and 5A1 + 6E, seen in both Raman and infrared spectra.", "Only a few kinds of bond are examined in naming a mode's motion, so it may also stretch others.", "The lines are at their harmonic, transverse frequencies. Stability away from Γ wasn't calculated. Intensities are areas, averaged over directions and for a mole of the formula as it's written. A relative one has the largest as 100, and is null where symmetry forbids the line. Brackets give the direction of the field that is absorbed. Only the main shares of the kinetic energy are given.", "The remaining notes are on the crystal's structure and ground state.", "The gap in r²SCAN is typically 20 to 30% too narrow, by our tests."], "structure": {"cell": {"a": 4.148, "c": 13.523}, "sites": [["Ba", "2a", 0, 0, 0], ["Ba", "2a", 0, 0, 0.275], ["Sc", "2a", 0, 0, 0.6258], ["O", "2a", 0, 0, 0.4764], ["O", "4b", 0, 0.5, 0.1447], ["F", "2a", 0, 0, 0.8036]], "relaxed_in": "r²SCAN", "starting_structure": "a calculated one from the Materials Project"}, "values": {"infrared_active_lines": 11, "strongest_line_cm-1": 306, "its_intensity_km_per_mol": 1931, "total_intensity_km_per_mol": 5153, "highest_polar_longitudinal_frequency_cm-1": 601, "lines": [{"frequency_cm-1": 84, "symmetry": "E (⊥ c)", "relative_intensity": 3, "raman_active": true, "kinetic_energy": "Ba 98%"}, {"frequency_cm-1": 132, "symmetry": "E (⊥ c)", "relative_intensity": 40, "raman_active": true, "kinetic_energy": "F 46%, O 25%, Ba 23%"}, {"frequency_cm-1": 158, "symmetry": "A1 (∥ c)", "relative_intensity": 0, "raman_active": true, "kinetic_energy": "Ba 99%"}, {"frequency_cm-1": 175, "symmetry": "A1 (∥ c)", "relative_intensity": 18, "raman_active": true, "kinetic_energy": "O 34%, Sc 32%, Ba 29%"}, {"frequency_cm-1": 176, "symmetry": "E (⊥ c)", "relative_intensity": 3, "raman_active": true, "kinetic_energy": "F 48%, O 40%"}, {"frequency_cm-1": 223, "symmetry": "E (⊥ c)", "relative_intensity": 0, "raman_active": true, "kinetic_energy": "O 73%, Sc 21%"}, {"frequency_cm-1": 247, "symmetry": "A1 (∥ c)", "relative_intensity": 17, "raman_active": true, "kinetic_energy": "F 81%, Sc 18%"}, {"frequency_cm-1": 254, "symmetry": "B1", "relative_intensity": null, "raman_active": true, "kinetic_energy": "O 100%"}, {"frequency_cm-1": 306, "symmetry": "E (⊥ c)", "relative_intensity": 100, "raman_active": true, "kinetic_energy": "O 54%, Sc 46%"}, {"frequency_cm-1": 421, "symmetry": "A1 (∥ c)", "relative_intensity": 12, "raman_active": true, "kinetic_energy": "O 68%, Sc 24%"}, {"frequency_cm-1": 486, "symmetry": "E (⊥ c)", "relative_intensity": 48, "raman_active": true, "kinetic_energy": "O 94%", "motion": "stretches Sc–O"}, {"frequency_cm-1": 500, "symmetry": "A1 (∥ c)", "relative_intensity": 25, "raman_active": true, "kinetic_energy": "O 84%", "motion": "stretches Sc–O"}]}, "ground_state": {"method": "r²SCAN", "program": "dft", "energy_above_hull_meV_per_atom": 0, "magnetic_order": "none"}, "notes_on_the_results": {"notes": ["The Born charges, as means over directions and each element's atoms, are 2.63 for Ba, 3.67 for Sc, −2.49 for O and −1.47 for F. A line's dipole needn't follow from the mean Born charges, since their principal values run from 2.80 to 4.10 for Sc, from −3.47 to −1.77 for O and from −1.90 to −1.25 for F."]}, "run_times": {"this_property": ["r²SCAN DFPT Γ-point phonons, permittivity and Born charges with their ground state (7 atoms, 72 k-points, further k-points of its own for the field's response): 31 s on 4 vCPUs (AMD EPYC)."]}}